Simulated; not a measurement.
{"material": "amorphous SiO₂/largely crystalline HfO₂ with an oxide layer of 75% Sr and 25% Te", "family": "dipole layers between amorphous silica and largely crystalline hafnia", "design": {"dopant": "Te", "codopant": "Sr", "share": 75}, "added_cations_1e14_per_cm2": {"Sr": 5.44, "Te": 1.81}, "method": "Learned potentials made this structure. NEP89 quenched the two films, and PET-MAD relaxed them, and then, with every mass set to 25 u, melted the middle of the stack at 5000 K, held it at 3200 K for 4.5 ps, cooled it to 1400 K in 9 ps and then to 100 K, and relaxed it. r²SCAN at 500 eV (PAW, Γ point, dipole correction) then relaxed it for up to 12 steps, towards 0.12 eV/Å. Atoms tagged 0 stayed where the potentials put them, and those tagged 2 moved as one body. The undoped stacks' and crystalline oxides' values were calculated beforehand in the DFT code, with the same PAW files. A threshold shift is the vacuum step of a blank, which is the same stack with a layer of HfO₂, less this stack's.", "check_against_measurements": "This method missed its check: for six elements, differences between mean shifts were 0.32 V off, where 0.25 was allowed and predicting no change gives 0.44. That supports a large change's direction, and not its size. The other quantities are unchecked. Measured with Sr alone, in other stacks: the most negative of five caps of unknown dose (Kirsch et al., Applied Physics Letters, 2008), whose shifts were 0.25 to 0.6 V in size (Sivasubramani et al., VLSI Symposium 2007). No measured shift was compared for Te.", "limits": "There is no silicon channel, gate metal or fixed charge, and the layer was put at the interface by hand. The potentials have no explicit long-range electrostatics. PET-MAD's energies favour large dipoles more than r²SCAN's do, so it probably exaggerates differences between layers. The slab's free faces can set its gap. The melt's height is fixed by an assumed volume for each oxide, which the added thickness mostly repeats.", "note": "This is one small glass. Its step scatters from glass to glass by 0.6 to 1.2 V, depending on the layer, so only the mean of many is a prediction. A state's shares are as the DFT code divides it among the atoms, and another division would give other shares.", "zero_of_the_shifts": "The blank only adds HfO₂ to HfO₂, which should shift nothing, yet its vacuum step lies 0.26 ± 0.05 V from that of the stack with no layer, for an unknown cause. So the zero of these shifts is unsure by about that much, and those from the blank were mostly more negative than the measured ones.", "threshold_shift_of_all_cells_V": {"mean": -1.175, "standard_error": 0.09, "cells": 128, "mean_from_the_stack_with_no_layer": -0.911}, "r2SCAN": {"vacuum_step_hafnia_less_silica_eV": -1.346, "slab_gap_eV": 3.288, "highest_filled_state_shares": {"O": 0.95, "Si": 0.04, "Hf": 0.0, "Sr": 0.01, "Te": 0.0}, "lowest_empty_state_shares": {"O": 0.45, "Si": 0.01, "Hf": 0.05, "Sr": 0.02, "Te": 0.47}, "threshold_shift_V": -0.334, "largest_force_left_eV_per_angstrom": 0.097, "dopants": {"Sr": {"effective_coordination_number": 5.17, "oxygen_bond_angstrom": 2.518, "share_of_its_oxygens_on_Si": 0.6, "share_of_its_oxygens_on_Hf": 0.48}, "Te": {"effective_coordination_number": 3.29, "oxygen_bond_angstrom": 1.922, "share_of_its_oxygens_on_Si": 0.5, "share_of_its_oxygens_on_Hf": 0.33}}, "Si_O_Si_bridges": 41, "oxygens_on_one_Si": 14, "O_O_bonds": 0}, "structure_from_the_learned_potentials": {"cell_angstrom": [10.5, 10.5, 29.0], "elements": "O O Si O O Si O Si Si O O O Si O O O O O O O O O O Si O O O O O Si Si O Si Si O O O O Si O O O O Si Si O Si Si Si O O Si Si O Si O O O Si O O O Si O Si O O Si O O O Si O O Hf O O O Hf O Hf O O O O O O Hf O O Hf O O O O O Hf O Hf O Hf O Hf O Hf Hf O Hf Hf Hf O Hf O O Hf O O Hf O Hf O Hf O O O O O O O O Hf Hf O Hf O O O O Hf O Hf O O O O Sr O O Sr Te O O Sr Te Sr O O O O O Sr Sr", "tags": "101110010000011110111100011001100101111000100010100000101101001000011010121221211211122112111121122211222212222121212122112212211112111222211212111111111111111111", "positions_angstrom": [[6.838, 7.443, 11.632], [4.267, 9.809, 8.626], [0.444, 1.031, 13.6], [5.615, 7.526, 16.327], [0.648, 0.269, 12.138], [1.011, 0.326, 6.579], [6.202, 9.382, 6.706], [4.292, 10.034, 13.722], [4.406, 6.244, 7.048], [1.91, 1.123, 5.477], [3.037, 5.492, 7.438], [6.726, 3.792, 5.018], [10.164, 8.204, 6.466], [0.975, 6.227, 9.943], [8.239, 7.828, 19.907], [3.144, 1.317, 9.862], [8.252, 2.792, 11.52], [7.624, 4.59, 7.436], [1.507, 8.355, 12.677], [4.864, 8.615, 13.082], [6.877, 2.594, 13.507], [3.499, 3.697, 12.621], [8.337, 10.475, 7.696], [10.288, 6.881, 9.008], [7.386, 8.302, 8.745], [1.719, 3.892, 9.126], [8.324, 9.486, 11.073], [5.408, 3.419, 7.3], [9.9, 5.67, 8.002], [1.888, 9.702, 11.892], [6.251, 7.716, 13.164], [10.489, 1.35, 7.284], [3.357, 1.663, 6.004], [0.752, 4.606, 10.197], [8.288, 2.269, 6.364], [9.656, 4.298, 10.058], [4.772, 4.944, 16.249], [1.675, 4.901, 14.09], [7.859, 8.171, 10.358], [9.252, 4.658, 5.514], [2.946, 2.609, 7.285], [0.332, 9.541, 5.853], [1.403, 2.316, 13.669], [2.288, 4.052, 7.613], [7.985, 3.82, 6.046], [8.599, 2.178, 9.0], [8.366, 3.36, 10.033], [4.647, 9.438, 7.085], [2.837, 10.439, 9.168], [0.233, 6.815, 5.831], [1.908, 10.267, 7.803], [6.268, 4.406, 8.289], [8.918, 1.454, 7.603], [4.84, 5.424, 5.682], [4.82, 6.397, 15.464], [10.433, 8.205, 8.08], [1.121, 4.165, 11.683], [6.794, 3.913, 9.752], [7.622, 9.087, 7.36], [9.112, 7.116, 10.141], [4.16, 0.255, 6.232], [5.475, 5.844, 8.256], [8.446, 2.748, 13.094], [4.175, 7.852, 6.838], [10.364, 5.351, 6.469], [8.543, 8.26, 6.307], [1.026, 4.237, 6.612], [1.954, 3.724, 13.043], [5.587, 6.355, 13.933], [4.233, 2.712, 5.088], [3.87, 10.074, 15.254], [5.255, 3.833, 5.703], [0.805, 6.542, 18.03], [6.798, 0.764, 23.922], [1.854, 2.371, 19.819], [6.801, 4.264, 23.932], [1.546, 0.762, 23.922], [5.652, 4.221, 20.274], [2.842, 9.504, 23.553], [7.064, 0.352, 15.731], [7.293, 5.98, 19.921], [9.568, 2.512, 22.163], [3.118, 3.277, 18.559], [5.846, 2.643, 18.164], [2.913, 0.704, 19.754], [9.239, 7.764, 23.974], [6.846, 6.01, 21.97], [4.832, 4.357, 18.312], [5.434, 0.687, 13.497], [6.843, 9.514, 21.965], [1.752, 6.25, 19.802], [8.514, 2.388, 18.382], [0.448, 0.702, 20.338], [3.377, 5.913, 18.56], [6.847, 2.52, 21.968], [7.497, 3.102, 15.961], [9.638, 7.784, 18.371], [1.594, 6.008, 21.97], [2.845, 2.508, 23.556], [6.798, 7.765, 23.923], [7.044, 9.56, 19.845], [8.36, 9.719, 18.108], [8.094, 9.51, 23.548], [4.314, 9.506, 22.163], [0.18, 0.762, 22.448], [8.095, 2.51, 23.552], [5.707, 7.842, 20.35], [8.095, 6.011, 23.555], [2.843, 6.006, 23.558], [0.18, 7.761, 22.449], [3.988, 7.758, 23.98], [7.166, 8.869, 16.368], [3.993, 4.256, 23.982], [8.251, 4.132, 20.172], [5.429, 7.758, 22.452], [0.432, 7.775, 20.277], [4.317, 6.008, 22.169], [6.991, 2.417, 19.839], [1.546, 7.758, 23.925], [0.183, 4.261, 22.453], [0.686, 4.344, 20.124], [1.888, 9.468, 19.763], [9.239, 0.758, 23.973], [9.566, 9.512, 22.157], [3.032, 7.793, 20.217], [3.987, 0.753, 23.976], [1.597, 2.518, 21.969], [0.492, 10.428, 14.736], [5.918, 9.23, 18.135], [8.276, 0.7, 20.208], [4.528, 7.682, 18.704], [5.434, 4.26, 22.456], [0.443, 9.535, 18.258], [9.658, 4.021, 18.679], [3.282, 6.867, 15.269], [4.319, 2.51, 22.169], [1.593, 9.509, 21.966], [9.242, 4.259, 23.976], [5.428, 0.758, 22.45], [8.828, 7.819, 16.505], [9.66, 0.711, 18.75], [1.55, 4.261, 23.93], [3.178, 10.461, 12.602], [9.567, 6.011, 22.166], [0.505, 2.341, 18.349], [1.889, 8.894, 15.962], [7.3, 8.386, 14.205], [5.984, 6.078, 18.456], [4.408, 0.681, 17.904], [6.084, 1.802, 15.056], [9.356, 1.512, 13.53], [3.143, 9.067, 18.09], [3.007, 6.497, 12.794], [8.394, 4.692, 15.547], [4.651, 2.074, 11.399], [8.783, 5.847, 18.458], [2.179, 9.43, 10.318], [8.997, 4.137, 13.787], [9.927, 4.264, 16.535], [5.75, 0.73, 20.249], [9.477, 8.972, 13.036], [2.007, 4.954, 16.39]]}, "structure_after_r2SCAN": {"cell_angstrom": [10.5, 10.5, 29.0], "elements": "O O Si O O Si O Si Si O O O Si O O O O O O O O O O Si O O O O O Si Si O Si Si O O O O Si O O O O Si Si O Si Si Si O O Si Si O Si O O O Si O O O Si O Si O O Si O O O Si O O Hf O O O Hf O Hf O O O O O O Hf O O Hf O O O O O Hf O Hf O Hf O Hf O Hf Hf O Hf Hf Hf O Hf O O Hf O O Hf O Hf O Hf O O O O O O O O Hf Hf O Hf O O O O Hf O Hf O O O O Sr O O Sr Te O O Sr Te Sr O O O O O Sr Sr", "tags": "101110010000011110111100011001100101111000100010100000101101001000011010121221211211122112111121122211222212222121212122112212211112111222211212111111111111111111", "positions_angstrom": [[6.84, 7.498, 11.379], [4.267, 9.809, 8.626], [0.639, 1.322, 13.691], [5.852, 7.457, 15.971], [0.852, 0.575, 12.21], [1.011, 0.326, 6.579], [6.202, 9.382, 6.706], [4.545, 10.194, 13.546], [4.406, 6.244, 7.048], [1.91, 1.123, 5.477], [3.037, 5.492, 7.438], [6.726, 3.792, 5.018], [10.164, 8.204, 6.466], [0.967, 6.197, 9.959], [8.564, 7.707, 19.403], [3.2, 1.391, 9.786], [8.38, 2.7, 11.435], [7.624, 4.59, 7.436], [1.681, 8.656, 12.798], [5.01, 8.757, 12.871], [7.047, 2.797, 13.412], [3.454, 4.015, 12.309], [8.337, 10.475, 7.696], [10.288, 6.881, 9.008], [7.386, 8.302, 8.745], [1.686, 3.888, 9.104], [8.402, 9.555, 11.012], [5.408, 3.419, 7.3], [9.9, 5.67, 8.002], [2.034, 9.961, 11.922], [6.348, 7.793, 12.904], [10.489, 1.35, 7.284], [3.357, 1.663, 6.004], [0.673, 4.569, 10.149], [8.288, 2.269, 6.364], [9.561, 4.393, 9.984], [5.006, 4.856, 15.791], [1.61, 5.252, 13.693], [7.921, 8.237, 10.307], [9.252, 4.658, 5.514], [2.946, 2.609, 7.285], [0.332, 9.541, 5.853], [1.634, 2.604, 13.788], [2.288, 4.052, 7.613], [7.985, 3.82, 6.046], [8.599, 2.178, 9.0], [8.351, 3.368, 10.002], [4.647, 9.438, 7.085], [2.858, 10.496, 9.149], [0.233, 6.815, 5.831], [1.908, 10.267, 7.803], [6.268, 4.406, 8.289], [8.918, 1.454, 7.603], [4.84, 5.424, 5.682], [5.03, 6.349, 15.099], [10.433, 8.205, 8.08], [0.916, 3.894, 11.574], [6.767, 3.894, 9.754], [7.622, 9.087, 7.36], [9.164, 7.172, 10.141], [4.16, 0.255, 6.232], [5.475, 5.844, 8.256], [8.612, 2.939, 12.985], [4.175, 7.852, 6.838], [10.364, 5.351, 6.469], [8.543, 8.26, 6.307], [1.026, 4.237, 6.612], [1.942, 3.939, 12.846], [5.734, 6.394, 13.566], [4.233, 2.712, 5.088], [4.132, 10.156, 15.076], [5.255, 3.833, 5.703], [1.09, 6.407, 17.572], [7.148, 0.649, 23.432], [2.162, 2.251, 19.34], [7.151, 4.148, 23.442], [1.897, 0.647, 23.433], [5.989, 4.116, 19.786], [3.192, 9.389, 23.064], [7.362, 0.412, 15.449], [7.593, 5.866, 19.425], [9.918, 2.396, 21.673], [3.448, 3.125, 18.093], [6.153, 2.51, 17.705], [3.214, 0.583, 19.32], [9.59, 7.648, 23.485], [7.196, 5.895, 21.48], [5.137, 4.234, 17.844], [5.668, 0.852, 13.335], [7.193, 9.398, 21.475], [2.07, 6.134, 19.333], [8.839, 2.28, 17.896], [0.758, 0.595, 19.836], [3.681, 5.774, 18.115], [7.197, 2.405, 21.478], [7.701, 3.371, 15.755], [9.942, 7.668, 17.887], [1.945, 5.893, 21.48], [3.195, 2.392, 23.066], [7.149, 7.65, 23.434], [7.372, 9.464, 19.384], [8.653, 9.622, 17.642], [8.444, 9.395, 23.059], [4.665, 9.391, 21.673], [0.531, 0.646, 21.959], [8.445, 2.394, 23.063], [6.046, 7.708, 19.865], [8.445, 5.895, 23.065], [3.194, 5.89, 23.068], [0.53, 7.645, 21.959], [4.338, 7.642, 23.49], [7.415, 8.862, 15.998], [4.343, 4.141, 23.492], [8.591, 4.04, 19.681], [5.779, 7.643, 21.962], [0.752, 7.662, 19.796], [4.667, 5.893, 21.68], [7.333, 2.305, 19.354], [1.896, 7.642, 23.435], [0.534, 4.146, 21.963], [1.018, 4.226, 19.642], [2.196, 9.344, 19.294], [9.589, 0.643, 23.484], [9.916, 9.397, 21.667], [3.352, 7.671, 19.756], [4.337, 0.637, 23.486], [1.947, 2.402, 21.479], [0.681, 10.712, 14.814], [6.197, 9.161, 17.715], [8.617, 0.594, 19.713], [4.831, 7.565, 18.235], [5.784, 4.145, 21.967], [0.74, 9.4, 17.784], [9.986, 3.905, 18.192], [3.5, 6.829, 14.946], [4.67, 2.395, 21.679], [1.943, 9.394, 21.476], [9.593, 4.144, 23.486], [5.779, 0.643, 21.96], [9.109, 7.787, 16.017], [9.988, 0.606, 18.233], [1.9, 4.145, 23.441], [3.396, 10.695, 12.486], [9.917, 5.896, 21.676], [0.833, 2.234, 17.849], [2.108, 8.87, 15.562], [7.438, 8.449, 13.903], [6.284, 5.952, 17.969], [4.659, 0.583, 17.473], [6.367, 1.924, 14.939], [9.558, 1.794, 13.582], [3.431, 8.947, 17.649], [3.123, 6.691, 12.478], [8.673, 4.908, 15.317], [4.683, 2.241, 11.33], [9.039, 5.725, 17.9], [2.194, 9.557, 10.356], [9.099, 4.416, 13.484], [10.24, 4.223, 16.085], [6.088, 0.623, 19.782], [9.6, 9.28, 12.977], [2.25, 4.854, 15.937]]}, "run_times": ["melt and quench of 2 cells with the learned potential PET-MAD, 64 runs (162 atoms): 2,706 to 5,179 s each on 4 vCPUs (AMD EPYC, Intel Xeon).", "r²SCAN relaxation, 128 runs (162 atoms): 121 to 1,333 s each on 16 vCPUs (AMD EPYC, Intel Xeon).", "HSE06 single point, 4 runs (162 atoms): 609 to 1,243 s each on 16 vCPUs (AMD EPYC, Intel Xeon)."]}